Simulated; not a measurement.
{"material": "amorphous Si₅₈Al₃₅Ca₇ oxynitride with 14% N", "family": "silicate glasses and oxynitrides", "design": {"base": "Si", "second": "Ca", "second_percent": 7, "third": "Al", "third_percent": 35, "fourth": null, "fourth_percent": 0, "nitrogen": 14}, "nominal_atomic_percent": {"Al": 13.26, "Ca": 2.65, "N": 8.7, "O": 53.43, "Si": 21.97}, "method": "One cell of this glass, which learned potentials quenched from the melt and DFT then relaxed. One cell's values scatter about the glass's. Springs kept the hot anions from pairing. So fast a quench leaves more disorder than a real glass has, and the composition may really crystallise or unmix. VASP then calculated the cells in r²SCAN+rVV10 at one k-point, without spin. A cell counts as relaxed if no force is over 0.15 eV/Å. A learned potential proposes how the ions follow a strain or a field, and directions in which it slides are pinned. That can leave one cell's modulus a fifth too high. The moduli are Voigt's averages, an upper bound. Neighbours are counted within 1.32 times the cation's usual distance to its three nearest anions, and their means are over the cations. The mean bond length averages each kind of bond's median. The formation energy is from the elements' crystals and molecules, whose runs had their own cutoff and k-meshes, with no correction. The electrons' responses are plain r²SCAN's. The spectrum is of independent electrons on a finer mesh, with the empty bands raised by HSE06's shift. Tauc's line is fitted where α is 30,000 to 200,000 per cm, and no gap is given where it ends well below the cells' lowest transitions. The index is at 633 nm, from ε∞ in a finite field, with that spectrum's dispersion.", "check_against_measurements": {"summary": "Against measurements on dense films and bulk glasses of oxides and oxynitrides, this method's mean error, and its root-mean-square error in a change, were: density 1% low and 5% (45 cases); Young's modulus 18% low and 21% (29 cases); index 1% high and 3% (34 cases); dielectric constant κ 3% low and 37% (76 cases); Tauc gap 13% low and 23% (31 cases, and 1 with no value). Over amorphous materials of all sorts, they were 1% high and 2% for 50 bond lengths, and 1% high and 13% for 53 coordination numbers. No formation energy or thermal conductivity was compared.", "properties": {"density": {"bar": "met", "least_change_taken_as_resolved": "12%"}, "Young's modulus": {"bar": "missed, with an error in a change of 21% (23% among films), against a bar of 11% and 64% for predicting no change", "least_change_taken_as_resolved": "26%"}, "refractive index": {"bar": "missed, with an error in a change of 4.1% among films, against a bar of 3.5% and 19% for predicting no change", "least_change_taken_as_resolved": "7%"}, "dielectric constant κ": {"bar": "missed, with an error in a change of 37% (45% among films), against a bar of 15% and 90% for predicting no change", "least_change_taken_as_resolved": "57%"}, "Tauc gap": {"bar": "missed, with an error in a change of 23%, against a bar of 9% and 39% for predicting no change", "least_change_taken_as_resolved": "26%"}, "mean bond length": {"bar": "missed, with an error in a change of 2.7% among films, against a bar of 2% and 22% for predicting no change", "least_change_taken_as_resolved": "4%"}, "mean coordination number": {"bar": "missed, with an error in a change of 13% (15% among films), against a bar of 10% and 69% for predicting no change", "least_change_taken_as_resolved": "17%"}}}, "atoms_in_the_cell": {"Al": 13, "Ca": 3, "N": 9, "O": 53, "Si": 22}, "density_g_per_cm3": 2.603, "youngs_modulus_gpa": 104.897, "mean_coordination": 4.368, "mean_bond_length_angstrom": 1.808, "formation_energy_ev_per_atom": -2.786, "static_dielectric_constant": 6.812, "refractive_index": 1.606, "tauc_gap_ev": 6.206, "bulk_modulus_gpa": 83.082, "shear_modulus_gpa": 40.671, "electronic_dielectric_constant": 2.54, "hse06_gap_between_levels_at_gamma_ev": 5.249, "failures": [], "structure_from_the_learned_potential": {"cubic_cell_side_angstrom": 10.974, "positions_angstrom": {"Al": [[8.356, 5.81, 3.484], [0.084, 4.831, 4.944], [9.557, 3.358, 2.643], [6.396, 10.171, 4.968], [0.094, 9.411, 2.053], [5.174, 5.792, 10.228], [7.949, 8.44, 3.321], [2.193, 7.273, 3.832], [10.656, 7.903, 4.429], [6.528, 1.677, 6.723], [6.77, 7.489, 1.028], [8.82, 0.097, 2.936], [4.921, 0.274, 0.266]], "Ca": [[1.115, 7.15, 7.117], [5.005, 5.962, 2.989], [6.971, 4.553, 6.827]], "N": [[1.885, 2.829, 10.431], [0.519, 2.408, 7.957], [5.068, 7.407, 6.245], [0.025, 0.797, 10.196], [6.544, 5.74, 0.445], [4.402, 9.898, 1.417], [4.671, 9.69, 4.531], [2.509, 3.43, 1.731], [10.618, 2.703, 1.298]], "O": [[1.06, 0.381, 6.067], [3.846, 3.548, 4.076], [2.785, 5.681, 3.293], [0.635, 5.126, 0.734], [4.348, 1.869, 0.254], [5.056, 7.61, 10.892], [0.871, 8.329, 3.155], [6.577, 0.025, 6.439], [6.649, 2.657, 8.22], [8.963, 3.802, 8.068], [3.567, 7.869, 2.865], [7.646, 6.572, 6.874], [0.704, 6.482, 4.807], [9.126, 7.197, 4.295], [3.601, 9.684, 7.202], [9.506, 0.185, 5.344], [10.669, 2.507, 5.554], [0.252, 0.187, 2.04], [6.577, 0.303, 10.761], [0.132, 9.015, 0.387], [3.986, 9.974, 9.907], [2.401, 0.674, 8.709], [4.121, 4.848, 6.364], [2.996, 6.7, 7.996], [1.618, 9.153, 8.962], [7.199, 8.56, 5.022], [7.881, 3.468, 10.491], [4.091, 4.534, 10.759], [9.094, 1.821, 3.506], [7.28, 10.514, 3.461], [8.24, 4.346, 1.994], [10.854, 8.914, 5.852], [2.594, 8.049, 5.408], [0.386, 7.036, 9.768], [7.964, 2.404, 5.859], [2.526, 8.066, 0.151], [2.491, 2.647, 6.109], [6.021, 8.125, 2.647], [8.748, 1.414, 8.936], [0.063, 4.612, 9.299], [7.558, 9.021, 0.761], [9.201, 5.726, 10.835], [5.203, 2.535, 6.032], [5.399, 5.705, 8.484], [0.024, 4.869, 6.716], [8.074, 7.0, 2.197], [9.567, 4.536, 4.008], [8.903, 0.437, 1.093], [9.513, 9.424, 2.983], [10.299, 10.543, 7.792], [6.791, 5.906, 4.507], [1.12, 3.817, 3.978], [8.854, 10.054, 9.834]], "Si": [[2.924, 10.105, 8.599], [2.52, 4.096, 3.268], [1.058, 1.978, 6.39], [1.061, 3.528, 0.82], [10.604, 3.903, 7.945], [8.022, 2.824, 9.027], [9.765, 0.202, 9.148], [9.253, 1.797, 5.175], [3.417, 3.163, 0.259], [7.864, 10.4, 0.084], [1.147, 8.358, 10.338], [1.273, 1.7, 9.355], [10.545, 1.059, 0.863], [3.906, 3.374, 5.703], [4.336, 6.201, 7.336], [7.931, 4.84, 0.434], [6.736, 7.158, 5.741], [10.754, 5.681, 10.448], [3.991, 8.752, 5.832], [3.968, 8.788, 0.19], [4.646, 9.063, 2.923], [10.69, 10.441, 6.243]]}}, "structure_relaxed_by_dft": {"cubic_cell_side_angstrom": 10.958, "positions_angstrom": {"Al": [[8.334, 5.784, 3.473], [0.083, 4.812, 4.936], [9.543, 3.347, 2.645], [6.387, 10.164, 4.969], [0.081, 9.398, 2.056], [5.16, 5.794, 10.21], [7.925, 8.42, 3.317], [2.186, 7.261, 3.825], [10.632, 7.874, 4.419], [6.517, 1.676, 6.729], [6.755, 7.477, 1.018], [8.784, 0.098, 2.916], [4.913, 0.274, 0.243]], "Ca": [[1.106, 7.139, 7.111], [4.991, 5.965, 2.98], [6.967, 4.536, 6.815]], "N": [[1.885, 2.821, 10.421], [0.525, 2.403, 7.94], [5.066, 7.403, 6.252], [0.038, 0.782, 10.181], [6.539, 5.731, 0.423], [4.396, 9.9, 1.418], [4.663, 9.677, 4.53], [2.518, 3.438, 1.723], [10.602, 2.703, 1.292]], "O": [[1.067, 0.368, 6.04], [3.847, 3.543, 4.073], [2.787, 5.674, 3.304], [0.639, 5.136, 0.745], [4.349, 1.872, 0.245], [5.047, 7.6, 10.886], [0.857, 8.301, 3.142], [6.557, 0.022, 6.446], [6.642, 2.646, 8.226], [8.952, 3.797, 8.053], [3.556, 7.866, 2.852], [7.648, 6.553, 6.868], [0.703, 6.461, 4.795], [9.101, 7.174, 4.286], [3.599, 9.67, 7.193], [9.485, 0.177, 5.346], [10.652, 2.499, 5.543], [0.257, 0.185, 2.047], [6.569, 0.303, 10.715], [0.126, 9.009, 0.387], [3.981, 9.966, 9.897], [2.413, 0.685, 8.686], [4.067, 4.863, 6.354], [2.992, 6.722, 8.006], [1.612, 9.154, 8.95], [7.187, 8.553, 5.02], [7.903, 3.452, 10.487], [4.076, 4.541, 10.734], [9.072, 1.81, 3.499], [7.247, 10.511, 3.455], [8.238, 4.352, 1.996], [10.839, 8.889, 5.832], [2.593, 8.025, 5.4], [0.389, 7.028, 9.743], [7.947, 2.397, 5.856], [2.523, 8.057, 0.145], [2.492, 2.638, 6.099], [6.009, 8.116, 2.647], [8.758, 1.404, 8.906], [0.068, 4.592, 9.298], [7.537, 9.02, 0.783], [9.189, 5.73, 10.812], [5.213, 2.573, 6.044], [5.392, 5.691, 8.464], [0.034, 4.859, 6.705], [8.048, 6.982, 2.192], [9.541, 4.517, 4.019], [8.891, 0.435, 1.082], [9.483, 9.413, 2.978], [10.314, 10.512, 7.785], [6.771, 5.895, 4.505], [1.11, 3.806, 3.951], [8.84, 10.019, 9.811]], "Si": [[2.922, 10.099, 8.584], [2.523, 4.087, 3.259], [1.061, 1.965, 6.376], [1.06, 3.53, 0.821], [10.596, 3.892, 7.936], [8.024, 2.81, 9.02], [9.766, 0.181, 9.138], [9.236, 1.788, 5.166], [3.412, 3.164, 0.251], [7.853, 10.382, 0.072], [1.141, 8.353, 10.319], [1.276, 1.698, 9.339], [10.544, 1.056, 0.862], [3.899, 3.381, 5.7], [4.322, 6.207, 7.331], [7.926, 4.837, 0.43], [6.729, 7.15, 5.741], [10.742, 5.676, 10.432], [3.986, 8.739, 5.824], [3.963, 8.781, 0.202], [4.635, 9.062, 2.923], [10.678, 10.414, 6.231]]}}, "run_times": ["melt and quench on the learned potential PET-MAD-S 1.6 (with VASP's single points, to correct its pressure), 6 runs (98 to 101 atoms): 6,014 to 8,423 s each on 4 vCPUs (AMD EPYC).", "r²SCAN+rVV10 relaxation in VASP, 6 runs (98 to 101 atoms): 360 to 756 s each on 16 vCPUs (AMD EPYC, Intel Xeon).", "r²SCAN response to a field in VASP, 4 runs (100 to 101 atoms): 1,109 to 1,699 s each on 16 vCPUs (AMD EPYC, Intel Xeon).", "r²SCAN+rVV10 force constants in VASP, 4 runs (100 to 101 atoms): 394 to 684 s each on 16 vCPUs (AMD EPYC, Intel Xeon).", "r²SCAN+rVV10 elastic constants in VASP, 6 runs (98 to 101 atoms): 814 to 1,088 s each on 16 vCPUs (AMD EPYC, Intel Xeon).", "HSE06 levels in VASP, 4 runs (100 to 101 atoms): 140 to 217 s each on 16 vCPUs (AMD EPYC, Intel Xeon).", "r²SCAN optical spectrum in VASP, 4 runs (100 to 101 atoms): 568 to 705 s each on 16 vCPUs (AMD EPYC).", "r²SCAN response to a field in VASP (again, by damped steps, as the Born charges had missed their sum rule) (101 atoms): 1,323 s on 16 vCPUs (Intel Xeon)."]}